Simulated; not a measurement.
{"formula": "Cs2HgF4", "space_group": "I4/mmm", "property": "lattice thermal conductivity", "of": {"temperature_K": 600}, "method": {"name": "the phonons' Boltzmann equation with three-phonon, four-phonon and isotope scattering, and wave-like tunnelling between branches, on forces from r²SCAN", "program": "The DFT code, phono3py 4.13 and FourPhonon 1.3, with our own scripts for the force constants", "known_error": "In our tests near 300 K, some in PBEsol, crystals that were too anharmonic for this method or had imaginary modes came out at 0.3 to 4 times the measured value."}, "notes": ["The crystal is taken as perfectly ordered, and any mixing of its elements on one kind of site, as in a solid solution, would usually lower the conductivity, and greatly if their masses differ widely.", "Wavevectors q are in the reciprocal axes of the conventional cell.", "The values leave out spin–orbit coupling.", "The remaining notes are on the crystal's structure and ground state.", "The gap of a halide in r²SCAN is typically 25 to 35% too narrow, by our tests.", "With spin–orbit coupling a gap in r²SCAN is usually too narrow, so it needn't be nearer the real one than the gap without."], "caution": "Some of these results are doubtful; see the notes after them.", "structure": {"cell": {"a": 4.646, "c": 14.506}, "sites": [["Cs", "4e", 0, 0, 0.3569], ["Hg", "2a", 0, 0, 0], ["F", "4c", 0, 0.5, 0], ["F", "4e", 0, 0, 0.1545]], "relaxed_in": "r²SCAN", "starting_structure": "a calculated one from the Materials Project"}, "values": {"conductivity_W_per_m_K": null}, "ground_state": {"method": "r²SCAN", "program": "dft", "energy_above_hull_meV_per_atom": 0, "magnetic_order": "none"}, "notes_on_the_results": {"notes": ["The conductivity isn't settled, since in displacements as large as thermal motion's at 600 K the cubic forces are 51.2% of the harmonic ones, and we trust force constants of the lattice at rest only up to 30%. The fitted force constants give no imaginary phonon.", "Its phonons' widths are on average 73.1% of their frequencies, counting none as over 100%, where we trust this perturbation theory only up to 8%. Without four-phonon scattering, whose calculated rates are unsure once they are so high, the mean width would be 32.8%. The solution itself came to 0.36 W/(m K), as a mean over directions. That and the figures below may be far off, and count as no values. In our tests, crystals that were too anharmonic mostly came out at 0.4 to 0.9 times their measured conductivities, but CuI at 4 times. The force constants were fitted to the forces in 98 randomly displaced supercells, with Born charges found by perturbation theory with r²SCAN.", "By direction, the solution came to 0.33 W/(m K) in the plane of a and b, and 0.41 along c.", "The heat capacity is 1.83 MJ/(m³ K). In displacements as large as classical thermal motion's, the cubic forces are 51% of the harmonic ones. The strongest bonds set that figure, which says little of a loosely held atom. Over all the modes, most of which carry little heat, the phonons' widths are on average 73.1% of their frequencies, and would be 32.8% without four-phonon scattering. Four-phonon collisions make 39% of the scattering of those that carry the heat.", "Half of the heat is carried by phonons below 29 cm⁻¹, and nine tenths below 284, in a spectrum that reaches 426. Half is carried by free paths of over 1.6 nm, in modes that hold 1.2% of the heat capacity. Half is carried by phonons that are faster than 1.7 km/s, and half by those that live longer than 1.1 ps. These medians follow whichever modes still carry the heat, so more scattering can raise them.", "By frequency, in steps of 50 cm⁻¹ from zero, the shares of the heat are 64, 7, 3, 2, 6, 10 and 6%, with 3% above 350. By branch, counted from the lowest at each wavevector, the first 6 carry 21, 23, 20, 1, 2 and 2%, and the other 15 together 32%.", "These are the 8 modes with the largest shares of the heat on this mesh of 1,690 wavevectors, each with its number of equivalent wavevectors, its frequency, speed and lifetime, and their joint share: branch 3 at q = (1/13, 0, 1/5), ×8, 21 cm⁻¹, 2.8 km/s, 3.7 ps, 4.0%; branch 3 at q = (0, 0, 1/5), ×2, 15 cm⁻¹, 3.3 km/s, 8.2 ps, 3.0%; branch 3 at q = (1/13, 0, 0), ×4, 17 cm⁻¹, 3.0 km/s, 3.7 ps, 2.9%; branch 1 at q = (0, 0, 1/5), ×2, 5 cm⁻¹, 1.1 km/s, 58 ps, 2.4%; branch 2 at q = (0, 0, 1/5), ×2, 5 cm⁻¹, 1.1 km/s, 58 ps, 2.4%; branch 2 at q = (1/13, 0, 1/5), ×8, 12 cm⁻¹, 1.7 km/s, 5.7 ps, 2.3%; branch 1 at q = (1/13, 0, 0), ×4, 6 cm⁻¹, 1.1 km/s, 20 ps, 2.2%; branch 3 at q = (1/13, 0, 2/5), ×8, 32 cm⁻¹, 2.8 km/s, 2.4 ps, 2.0%. The modes nearest Γ also stand for the longer waves that the mesh misses, so their shares, and those of the lowest frequencies, depend on the mesh. The four-phonon rates are sampled at random, so the lifetime and share of a mode that is scattered mostly that way can be far off.", "It would be 33% higher without four-phonon scattering, the same with one isotope of each element, and the same by relaxation times, which treat every collision as resisting the flow. Tunnelling between modes gives 61% of it, or 0.22 W/(m K), which is left out of the shares of the heat above. Our own correction for the longest sound waves, which phono3py's mesh samples poorly, gives 4% of the conductivity. In grains of 100 nm, whose walls scatter every phonon, it is 0.35 W/(m K), or 97% as much. Of the heat in those grains, tunnelling aside, half is carried below 32 cm⁻¹ and nine tenths below 288, and the lowest three branches carry 61%. With the bulk crystal's tunnelling, the conductivity within such a grain is 0.33 W/(m K) along a, 0.33 along b and 0.39 along c. Tunnelling isn't calculated again for the mean values without four-phonon scattering, with one isotope of each element and in grains, but is held at 0.22 W/(m K).", "By the fitted force constants, the lowest optical mode at Γ is 50 cm⁻¹, moving the atoms mostly perpendicular to c, with 100% of its kinetic energy on Cs; and the lowest mode of the waves that double the cell, at the zone-boundary point q = (0, 0, 1), is 18 cm⁻¹, moving the atoms mostly perpendicular to c, with 43% of its kinetic energy on Cs, 43% on Hg and 14% on F. Under 40 cm⁻¹ the fit can be off by tens of cm⁻¹, and can hide a weak instability.", "At 600 K its phonons are strongly damped. Heat then also shifts their frequencies, which is left out, and can change the value by a third or more.", "A separate calculation of its harmonic spectrum, by frozen waves, found no imaginary mode at its own wavevectors."]}, "run_times": {"this_property": ["Drawing of randomly displaced supercells: 1 s on 4 vCPUs (AMD EPYC).", "r²SCAN single point, 100 runs: from 8 s (21 atoms, 2×2×2 k-mesh) to 28 s (35 atoms, 2×2×2 k-mesh) on 4 vCPUs (AMD EPYC), summing to 28 min.", "r²SCAN single point, 2 runs (35 atoms, 12 k-points): 11 s each on 16 vCPUs (AMD EPYC).", "r²SCAN DFPT permittivity and Born charges with their ground state (7 atoms, 75 k-points, further k-points of its own for the field's response): 9 s on 4 vCPUs (AMD EPYC).", "phono3py and FourPhonon, phonon Boltzmann transport with three-phonon scattering and randomly sampled four-phonon processes, after a fit of force constants to given forces (7 atoms, 1,690 three-phonon q-points): 4.2 min on 16 vCPUs (Intel Xeon).", "Together these used 3.1 vCPU-hours."]}}